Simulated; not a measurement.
{"reaction": "TaF4(OEt) → TaF4 + OEt", "what": "Loss of OEt from ethoxotetrafluorotantalum as a radical, in the gas", "ligands": {"OEt": "ethoxo"}, "about": "Each species is calculated as one uncharged molecule in vacuum, in its lowest form found, whatever its form in a real solid, liquid or vapour. Molecules are chosen to fill series, and some have never been made.", "series": ["Loss of X from TaF4X as a radical, in the gas", "Loss of OEt from Ta(OEt)Z4 as a radical, in the gas"], "method": {"program": "The DFT code, in Gaussian basis sets, with all electrons and scalar relativity (X2C).", "structures": "Shapes, conformers and spins were searched with the learned potential OrbMol-v2. The lowest few of each spin were then relaxed in PBE0-D3(BJ), which also gave the harmonic vibrations. That used x2c-TZVPPall on C and H, and the energies' basis on other atoms.", "energies": "Single points on those structures, each with a search for lower electronic states, in x2c-TZVPPall (quadruple zeta from K on) with added diffuse functions, and with no counterpoise correction. Open shells are unrestricted, and so is a singlet where that lowers it. Each species has the spin that is lowest in ωB97M-V, which is the main method. ωB97M(2) is a double hybrid. Its second-order term can fail badly for a partly filled d shell, above all in the first row.", "CCSD(T)": "On restricted Hartree–Fock orbitals, in x2c-TZVPPall, plus MP2's change on going to x2c-QZVPPall with added diffuse functions. Hf to Hg instead have cc-pwCVTZ-PP and cc-pwCVQZ-PP, with core potentials. The valence is correlated, with any shells just under it, and the rest is frozen. It isn't extrapolated to a complete basis.", "thermal_terms": "An ideal gas at 1 bar, of rigid rotors with PBE0-D3(BJ)'s unscaled harmonic vibrations. The entropy of modes under about 100 cm⁻¹ is damped by Grimme's formula. Only one conformer counts, so entropies and free energies of floppy molecules are rough. All the methods share these terms, and the spin–orbit shift.", "charges_and_bond_orders": "Intrinsic charges and spin populations come from the DFT code's own form of intrinsic atomic orbitals, and bond orders are Wiberg–Mayer indices in similar orbitals.", "spin_orbit_coupling": "Its shift is that of self-consistent two-component PBE0, in a triple-zeta basis with spin–orbit core potentials on heavy atoms. A light degenerate radical has its first-order lowering instead, and a free F, Cl or Br atom has its hydride's shift plus that lowering (an atom's from the DFT code's built-in PBE atom)."}, "check_against_measurements": "This reaction counts as unchecked, as the check had too few cases like it. On 30 measured transition metals' bond enthalpies (nearly all to F, Cl or methyl, and none of them to Zr or Hf), ωB97M-V is off by a mean of 18 kJ/mol (4.8%), and passes the marks that were set beforehand.", "check_of_the_search": "Of 139 random reactions that were searched again, with 2.5 times the effort and other random starts, 0 of 263 species and 2 of 32 saddles came out over 4 kJ/mol lower. The largest fall in a barrier was 41 kJ/mol (13%). The reaction enthalpies moved by a mean of 0.1 kJ/mol (0.04%). That leaves out 1 whose repeat hadn't ended.", "products_less_reactants": {"enthalpy_at_298_K_kJ_per_mol": {"ωB97M-V": 435.4, "PBE0-D3(BJ)": 424.9, "r²SCAN-D4": 429.6, "ωB97M(2)": 450.1, "CCSD(T)": 458.4}, "agreement": "The 5 values agree on its sign. They span 34 kJ/mol, or 8% of ωB97M-V's.", "its_parts_kJ_per_mol": {"ωB97M-V electronic energy": 452.1, "spin–orbit shift": -1.2, "PBE0-D3(BJ) zero-point energy": -17.4, "heating to 298 K": 2.0}, "PBE0-D3(BJ)_entropy_at_298_K_J_per_mol_K": 178, "ωB97M-V_Gibbs_energy_at_1_bar_kJ_per_mol": {"298 K": 382, "500 K": 344, "700 K": 305}, "D3(BJ)_dispersion's_part_of_PBE0's_value_kJ_per_mol": 8.9}, "the_broken_bond_in_PBE0-D3(BJ)": {"ligand": "OEt", "distances_Å": {"Ta–O": 1.832}, "bond_order": 1.13, "relaxed_force_constant_N_per_m": 439, "ligand's_intrinsic_charge_e": -0.23, "ligand's_Bader_charge_e": -0.49, "electronic_energy_to_part_the_unrelaxed_fragments_kJ_per_mol": 509, "their_relaxation_afterwards_kJ_per_mol": {"the rest": -59, "the ligand": -9}}, "ceilings_on_the_rate": {"method": "A rough ceiling, as no path was searched: the equilibrium constant, times the rate at which the two products would rejoin if every collision of hard spheres 5 Å across did so, and at most kT/h. A barrier to rejoining, a change of spin or the need to line up makes the real rate lower, perhaps by powers of ten. It's the forward rate alone, in the high-pressure limit, so a small molecule at a reactor's pressure can be far slower, and a surface far faster. The rates aren't checked against measurements, and an error of 10 kJ/mol changes one 8-fold at 300 °C. The methods share their entropies, whose error can be tenfold too, and isn't in the spread.", "200 °C": {"log10_of_the_rate_per_s": {"ωB97M-V": -28.7, "PBE0-D3(BJ)": -27.6, "r²SCAN-D4": -28.1, "ωB97M(2)": -30.3, "CCSD(T)": -31.3}, "spread_across_methods_in_powers_of_ten": 3.7, "in_ωB97M-V": {"set_by": "the products' parting", "ΔH_kJ_per_mol": 434, "log10_of_the_prefactor_of_exp(−ΔH/RT)_per_s": 19.2}}, "300 °C": {"log10_of_the_rate_per_s": {"ωB97M-V": -20.3, "PBE0-D3(BJ)": -19.3, "r²SCAN-D4": -19.7, "ωB97M(2)": -21.6, "CCSD(T)": -22.4}, "spread_across_methods_in_powers_of_ten": 3.1, "in_ωB97M-V": {"set_by": "the products' parting", "ΔH_kJ_per_mol": 434, "log10_of_the_prefactor_of_exp(−ΔH/RT)_per_s": 19.2}}, "400 °C": {"log10_of_the_rate_per_s": {"ωB97M-V": -14.3, "PBE0-D3(BJ)": -13.5, "r²SCAN-D4": -13.9, "ωB97M(2)": -15.5, "CCSD(T)": -16.1}, "spread_across_methods_in_powers_of_ten": 2.6, "in_ωB97M-V": {"set_by": "the products' parting", "ΔH_kJ_per_mol": 433, "log10_of_the_prefactor_of_exp(−ΔH/RT)_per_s": 19.2}}}, "species": [{"species": "TaF4(OEt)", "name": "ethoxotetrafluorotantalum", "formula": "C2H5F4OTa", "spin": "singlet", "starts_relaxed": {"by the learned potential": 32, "by DFT, until clearly higher": 4}, "in_PBE0-D3(BJ)": {"bonds_to_the_centre": [{"ligand": "F", "count": 2, "distances_Å": {"Ta–F": 1.881}, "bond_order": 0.78, "relaxed_force_constant_N_per_m": 429, "ligand's_intrinsic_charge_e": -0.49}, {"ligand": "F", "count": 2, "distances_Å": {"Ta–F": 1.859}, "bond_order": 0.81, "relaxed_force_constant_N_per_m": 447, "ligand's_intrinsic_charge_e": -0.47}, {"ligand": "OEt", "count": 1, "distances_Å": {"Ta–O": 1.832}, "bond_order": 1.13, "relaxed_force_constant_N_per_m": 439, "ligand's_intrinsic_charge_e": -0.23}], "angles_degrees": {"F–Ta–F": [88, 89, 128, 172], "F–Ta–O": [92, 96, 116]}, "centre's_charge_e": {"intrinsic": 2.16, "Bader": 3.19}, "dipole_moment_D": 3.86, "highest_filled_level_eV": -9.77, "orbital_gap_eV": 8.01, "zero_point_energy_kJ_per_mol": 208.3, "entropy_at_298_K_J_per_mol_K": 442, "strongest_harmonic_infrared_bands_[cm⁻¹,km/mol]": [[633, 91], [646, 196], [686, 180], [709, 101], [1144, 378]], "atoms_Å": "Ta 0.000 0.000 0.000; F 0.524 -1.174 -1.373; F -0.276 1.207 1.427; F 0.891 1.371 -0.883; F 0.702 -1.192 1.240; C -3.581 1.350 -0.957; C -3.076 0.357 0.056; O -1.798 -0.138 -0.324; H -4.572 1.699 -0.663; H -3.654 0.895 -1.945; H -2.919 2.216 -1.016; H -2.980 0.809 1.047; H -3.738 -0.509 0.131"}}, {"species": "TaF4", "name": "tantalum tetrafluoride", "formula": "F4Ta", "spin": "doublet", "⟨S²⟩_in_ωB97M-V": 0.751, "starts_relaxed": {"by the learned potential": 16, "by DFT, until clearly higher": 5}, "in_PBE0-D3(BJ)": {"bonds_to_the_centre": [{"ligand": "F", "count": 4, "distances_Å": {"Ta–F": 1.857}, "bond_order": 0.85, "relaxed_force_constant_N_per_m": 473, "ligand's_intrinsic_charge_e": -0.47}], "angles_degrees": {"F–Ta–F": [97, 140]}, "centre's_charge_e": {"intrinsic": 1.87, "Bader": 2.7}, "centre's_intrinsic_spin_population": 0.96, "dipole_moment_D": 0.0, "highest_filled_level_eV": -6.6, "orbital_gap_eV": 3.92, "zero_point_energy_kJ_per_mol": 21.7, "entropy_at_298_K_J_per_mol_K": 340, "strongest_harmonic_infrared_bands_[cm⁻¹,km/mol]": [[161, 44], [672, 56], [682, 401]], "atoms_Å": "Ta 0.000 0.000 0.000; F 0.083 1.720 -0.693; F -1.391 0.309 1.191; F 1.829 -0.321 0.011; F -0.521 -1.708 -0.510"}}, {"species": "OEt", "name": "ethoxyl radical", "formula": "C2H5O", "smiles": "CC[O]", "spin": "doublet", "⟨S²⟩_in_ωB97M-V": 0.754}], "run_times": ["search over shapes, conformers and spins, with the learned potential OrbMol-v2, 3 runs (5 to 13 atoms): 16 to 58 s each on 4 vCPUs (AMD EPYC).", "PBE0-D3(BJ) relaxations and vibrations, in the DFT code (13 atoms): 424 s on 8 vCPUs (AMD EPYC).", "single points in four functionals, with PBE0's charges and bond orders, in the DFT code (13 atoms): 124 s on 8 vCPUs (AMD EPYC).", "PBE0-D3(BJ) relaxations and vibrations, in the DFT code, 2 runs (5 to 8 atoms): 45 to 732 s each on 4 vCPUs (AMD EPYC).", "single points in four functionals, with PBE0's charges and bond orders, in the DFT code, 2 runs (5 to 8 atoms): 31 to 60 s each on 4 vCPUs (AMD EPYC).", "PBE0 single points without and with spin–orbit coupling, in the DFT code, 3 runs (5 to 13 atoms): 15 to 19 s each on 4 vCPUs (AMD EPYC).", "CCSD(T) in a triple-zeta basis, and MP2 in a quadruple-zeta one, in the DFT code (13 atoms): 400 s on 16 vCPUs (Intel Xeon).", "CCSD(T) in a triple-zeta basis, and MP2 in a quadruple-zeta one, in the DFT code, 2 runs (5 to 8 atoms): 27 to 168 s each on 8 vCPUs (AMD EPYC).", "PBE0-D3(BJ) single points of the two unrelaxed fragments, in the DFT code (5 atoms): 18 s on 4 vCPUs (AMD EPYC)."]}